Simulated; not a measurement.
{"formula": "Sr4PtAg", "space_group": "P4/mmm", "property": "electric field gradients and quadrupole couplings", "method": {"name": "r²SCAN", "program": "dft", "known_error": "These runs use's own PAW data, which differ from the ground state's."}, "notes": ["The gradients are for atoms at rest. Vzz is the tensor's principal value of largest size. A coupling is the size of eQVzz/h, for the isotope's tabulated quadrupole moment Q (Stone, IAEA, INDC(NDS)-0833, 2021).", "Spin–orbit coupling is left out, which can move the gradients at and beside Pt. In our tests it moved some heavy elements' by next to nothing, and Bi's in Bi₂Se₃ by over half.", "We haven't compared a gradient at Pt with measurement, so the known error doesn't cover it."], "caution": "Some of these results are doubtful; see the notes after them.", "values": {"sites": {"Sr": {"Vzz_1e21_V_per_m2": -1.03, "asymmetry": 0.84, "isotope": "87Sr", "quadrupole_coupling_size_MHz": 7.57, "highest_NQR_line_MHz": 1.19}, "Pt": {"Vzz_1e21_V_per_m2": 0.29, "asymmetry": 0.0, "Vzz_axis": "along c"}, "Ag": {"Vzz_1e21_V_per_m2": -1.07, "asymmetry": 0.0}}}, "structure": {"cell": {"a": 5.342, "c": 7.621}, "sites": [["Sr", "4i", 0, 0.5, 0.2376], ["Pt", "1a", 0, 0, 0], ["Ag", "1d", 0.5, 0.5, 0.5]], "relaxed_in": "r²SCAN", "starting_structure": "a calculated one from the Alexandria database"}, "ground_state": {"method": "r²SCAN", "program": "dft", "energy_above_hull_meV_per_atom": 76, "magnetic_order": "none"}, "notes_on_the_results": {"notes": ["At Pt, a coarser mesh of k-points changes the gradient by 13%.", "By Löwdin's projections in the DFT code, Pt's d orbitals hold 9.22 electrons, and dxy + dx²−y² − (dxz + dyz)/2 − dz² is −0.02, with z along the axis of Vzz. These counts move charge from anions to cations, so they compare only between sites with like neighbours, and to about 0.03 electron. A positive imbalance makes Vzz more positive, but uneven p orbitals, which aren't counted, often outweigh it.", "The gradient at Pt is what is left of large parts that cancel.", "At Sr and Ag, a coarser mesh of k-points may change the gradient by up to a quarter, or by 0.04 × 10²¹ V/m² where it is small.", "Where the asymmetry is near 1, Vzz's sign and axis say little."]}, "run_times": {"this_property": ["r²SCAN single point with electric field gradients (6 atoms, 1,792 k-points): 58 s on 4 vCPUs (Intel Xeon).", "r²SCAN single point with electric field gradients on a coarser k-mesh as a check (6 atoms, 864 k-points): 36 s on 4 vCPUs (Intel Xeon).", "r²SCAN single point (6 atoms, 392 k-points): 23 s on 4 vCPUs (Intel Xeon).", "Together these used 7.8 vCPU-minutes."]}}